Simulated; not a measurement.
{"formula": "K2TiO3", "space_group": "Cmcm", "property": "lattice thermal conductivity", "of": {"temperature_K": 300}, "method": {"name": "the phonons' Boltzmann equation with three-phonon, four-phonon and isotope scattering, and wave-like tunnelling between branches, on forces from r²SCAN", "program": "The DFT code, phono3py 4.13 and FourPhonon 1.3, with our own scripts for the force constants", "known_error": "In our test of r²SCAN near 300 K on 7 crystals with such strongly damped phonons, it was typically a factor of 1.4 from the measured value, and mostly too low."}, "notes": ["The crystal is taken as perfectly ordered, and any mixing of its elements on one kind of site, as in a solid solution, would usually lower the conductivity, and greatly if their masses differ widely.", "The conductivity is a mean over directions, for the perfect lattice as it is at 0 K, whether or not that survives to this temperature.", "The force constants were fitted to the forces in 118 randomly displaced supercells, with Born charges found by perturbation theory with r²SCAN.", "The strongest bonds set the cubic forces' share, which says little of a loosely held atom.", "The carriers' medians are weighted by the heat that each mode carries, and that of the free path needn't be the product of the other two. These medians follow whichever modes still carry the heat, so more scattering can raise them.", "The carriers' speed along a direction is only its part that way, and the figures that name no direction are of the mean.", "Branches are counted from the lowest at each wavevector.", "The phonons' mesh has 770 wavevectors, and a listed mode's share of the heat is that of all its equivalent wavevectors together. The modes nearest Γ also stand for the longer waves that the mesh misses, so their shares, and those of the lowest frequencies, depend on the mesh. The four-phonon rates are sampled at random, so the lifetime and share of a mode that is scattered mostly that way can be far off.", "Tunnelling between branches is in the conductivity, and is left out of the shares of the heat and of the medians.", "An element's sites are numbered in the order in which the structure lists them.", "Wavevectors q are in the reciprocal axes of the conventional cell.", "The remaining notes are on the crystal's structure and ground state.", "In a wide-gap oxide of Ti, V, Nb, Ta, Mo or W, the gap in r²SCAN is typically 0 to 15% below the measured edge of absorption, by our tests."], "caution": "Some of these results are doubtful; see the notes after them.", "structure": {"cell": {"a": 10.029, "b": 6.955, "c": 5.446}, "sites": [["K", "8g", 0.1624, 0.1482, 0.25], ["Ti", "4c", 0, 0.5852, 0.25], ["O", "4c", 0, 0.8379, 0.25], ["O", "8e", 0.3737, 0, 0]], "relaxed_in": "r²SCAN", "starting_structure": "a calculated one from the Materials Project"}, "values": {"conductivity_W_per_m_K": 2.5, "conductivity_by_axis_W_per_m_K": {"a": 1.2, "b": 1.5, "c": 4.6}, "isotopically_pure_conductivity_W_per_m_K": 2.5, "conductivity_in_100_nm_grains_W_per_m_K": 2.3, "conductivity_by_axis_within_one_100_nm_grain_W_per_m_K": {"a": 1.1, "b": 1.4, "c": 4.3}, "frequency_below_which_heat_is_carried_in_100_nm_grains_cm-1": {"50%": 283, "90%": 516}, "percent_of_heat_by_the_lowest_three_branches_in_100_nm_grains": 24, "lattice_thermal_diffusivity_mm2_per_s": 1.2, "isochoric_heat_capacity_MJ_per_m3_K": 2.13, "heat_carriers": {"median_free_path_nm": 3.0, "median_speed_km_per_s": 3.4, "median_lifetime_ps": 0.7, "percent_of_heat_capacity_that_carries_half_the_heat": 3.5}, "heat_carriers_along_the_best_direction": {"median_speed_km_per_s": 3.7, "median_lifetime_ps": 0.47, "percent_of_heat_capacity_that_carries_half_the_heat": 2.8}, "heat_carriers_along_the_worst_direction": {"median_speed_km_per_s": 2.2, "median_lifetime_ps": 1.6, "percent_of_heat_capacity_that_carries_half_the_heat": 0.42}, "frequency_below_which_heat_is_carried_cm-1": {"50%": 268, "90%": 509}, "percent_of_heat_by_frequency_cm-1": {"0 to 100": 33, "100 to 200": 12, "200 to 300": 9, "300 to 400": 18, "400 to 500": 17, "500 to 600": 7, "over 600": 4}, "percent_of_heat_by_branch": {"1": 8, "2": 15, "3": 7, "4": 2, "5": 2, "6": 2, "7 to 36": 65}, "modes_that_carry_the_most_heat": [{"branch": 2, "at": "q = (1/5, 0, 1/11)", "equivalent_wavevectors": 4, "frequency_cm-1": 36, "speed_km_per_s": 4.0, "lifetime_ps": 17, "percent_of_heat": 2.4}, {"branch": 3, "at": "q = (0, 1/7, 0)", "equivalent_wavevectors": 2, "frequency_cm-1": 39, "speed_km_per_s": 5.6, "lifetime_ps": 9.6, "percent_of_heat": 1.7}, {"branch": 29, "at": "q = (1/5, 1/7, 1/11)", "equivalent_wavevectors": 8, "frequency_cm-1": 452, "speed_km_per_s": 20, "lifetime_ps": 0.47, "percent_of_heat": 1.6}, {"branch": 2, "at": "q = (1/5, 0, 0)", "equivalent_wavevectors": 2, "frequency_cm-1": 19, "speed_km_per_s": 2.8, "lifetime_ps": 36, "percent_of_heat": 1.6}, {"branch": 2, "at": "q = (1/5, 1/7, 1/11)", "equivalent_wavevectors": 8, "frequency_cm-1": 42, "speed_km_per_s": 3.7, "lifetime_ps": 7.1, "percent_of_heat": 1.6}, {"branch": 3, "at": "q = (0, 1/7, 1/11)", "equivalent_wavevectors": 4, "frequency_cm-1": 54, "speed_km_per_s": 5.9, "lifetime_ps": 4.3, "percent_of_heat": 1.3}, {"branch": 3, "at": "q = (0, 0, 1/11)", "equivalent_wavevectors": 2, "frequency_cm-1": 40, "speed_km_per_s": 6.6, "lifetime_ps": 6.8, "percent_of_heat": 1.3}, {"branch": 29, "at": "q = (0, 1/7, 1/11)", "equivalent_wavevectors": 4, "frequency_cm-1": 491, "speed_km_per_s": 29, "lifetime_ps": 0.36, "percent_of_heat": 1.2}], "heat_capacity_weighted_anharmonic_linewidth_percent_of_frequency": 6.9, "that_linewidth_without_four_phonon_scattering_percent": 3.9, "cubic_forces_at_classical_thermal_displacements_percent_of_harmonic": 17, "four_phonon_percent_of_heat_carrying_phonons_scattering": 23, "tunnelling_percent_of_conductivity": 17}, "ground_state": {"method": "r²SCAN", "program": "dft", "energy_above_hull_meV_per_atom": 0, "magnetic_order": "none"}, "notes_on_the_results": {"notes": ["The conductivity would be 40% higher without four-phonon scattering, and 1% lower in the relaxation-time approximation.", "Our own correction for the longest sound waves, which phono3py's mesh samples poorly, gives 5% of the conductivity.", "The grains' walls are taken to scatter every phonon. The conductivity in grains includes 0.42 W/(m K) of tunnelling, which was calculated again with the walls' scattering added to the modes' widths. The values by axis within one grain include tunnelling.", "Tunnelling isn't calculated again for the mean values without four-phonon scattering and with one isotope of each element, but is held at 0.42 W/(m K).", "By the fitted force constants, the lowest optical mode at Γ is 52 cm⁻¹, moving the atoms mostly along c, with 61% of its kinetic energy on O (50% on O1 and 11% on O2) and 31% on K; and the lowest mode of the waves that double the cell, at the zone-boundary point q = (1, 0, 0), is 28 cm⁻¹, moving the atoms mostly along c, with 68% of its kinetic energy on O (55% on O1 and 13% on O2), 21% on Ti and 11% on K. Under 40 cm⁻¹ the fit can be off by tens of cm⁻¹, and can hide a weak instability. A mode can be low because its atoms are heavy, so these shares needn't show which atom is held most loosely.", "At 300 K its phonons are strongly damped. Heat then also shifts their frequencies, which is left out, and can change the value by a third or more.", "A separate calculation of its harmonic spectrum, by frozen waves, found no imaginary mode at its own wavevectors."]}, "run_times": {"this_property": ["Drawing of randomly displaced supercells: 2 s on 4 vCPUs (AMD EPYC).", "r²SCAN single point, 82 runs: from 9 s (36 atoms, 4 k-points) to 24 s (36 atoms, 12 k-points) on 4 vCPUs (AMD EPYC), summing to 23 min.", "r²SCAN single point, 40 runs: from 8 s (48 atoms, 2×2×2 k-mesh) to 15 s (60 atoms, 2×2×2 k-mesh) on 16 vCPUs (AMD EPYC), summing to 7.1 min.", "r²SCAN DFPT permittivity and Born charges with their ground state (12 atoms, 75 k-points, further k-points of its own for the field's response): 9 s on 16 vCPUs (AMD EPYC).", "phono3py and FourPhonon, phonon Boltzmann transport with three-phonon scattering and randomly sampled four-phonon processes, after a fit of force constants to given forces (12 atoms, 770 three-phonon q-points): 4.0 min on 16 vCPUs (Intel Xeon).", "Together these used 4.5 vCPU-hours."]}}